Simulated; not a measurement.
{"formula": "Na2UO4", "space_group": "Pbam", "property": "effective masses", "method": {"name": "r²SCAN without spin–orbit coupling or phonons, as the bare bands' conductivity masses, averaged over each edge's carriers at 300 K", "program": "The DFT code and BoltzTraP2 26.3.1"}, "notes": ["A carrier's mass is the harmonic mean over directions.", "The distance to the next band is the least at one k-point, among the states within 0.1 eV of the edge.", "Values are capped at 50 mₑ. A heavier mass is only rough, and the interpolation's noise can make it far too light.", "In reality an actinide's 5f bands are much changed by spin–orbit coupling and by correlation, which are left out, so the figures for any edge that is made of them are only a rough guide.", "Coordinates of k are in the reciprocal axes of the conventional cell.", "The remaining notes are on the crystal's structure and ground state.", "Where empty 5f levels set the gap, that in r²SCAN can be far narrower than a hybrid functional's, and we haven't tested it against measurement.", "With spin–orbit coupling a gap in r²SCAN is usually too narrow, so it needn't be nearer the real one than the gap without."], "caution": "Some of these results are doubtful; see the notes after them.", "values": {"electron_mass_mₑ": 13, "electron_masses_by_direction_mₑ": {"along c": 5.6, "along a": 27, "along b": "over 50"}, "electron_density_of_states_mass_mₑ": 18, "effective_density_of_conduction_states_at_300_K_per_cm3": 1.9e+21, "conduction_bottom_at": "zone-boundary point k = (0.5, 0.5, 0)", "distance_to_the_next_conduction_band_eV": 0.0, "hole_mass_mₑ": 3.6, "hole_masses_by_direction_mₑ": {"along b": 2.5, "along c": 4.1, "along a": 5.0}, "hole_density_of_states_mass_mₑ": 3.7, "effective_density_of_valence_states_at_300_K_per_cm3": 1.8e+20, "valence_top_at": "Γ", "distance_to_the_next_valence_band_eV": 0.13}, "structure": {"cell": {"a": 5.686, "b": 9.694, "c": 3.51}, "sites": [["Na", "4g", 0.0582, 0.3158, 0], ["U", "2b", 0, 0, 0.5], ["O", "4g", 0.211, 0.0543, 0], ["O", "4h", 0.1459, 0.8216, 0.5]], "relaxed_in": "r²SCAN", "starting_structure": "a calculated one from the Materials Project"}, "ground_state": {"method": "r²SCAN", "program": "dft", "energy_above_hull_meV_per_atom": 0, "magnetic_order": "none"}, "notes_on_the_results": {"notes": ["Electrons, whose edge lies at the zone-boundary point k = (0.5, 0.5, 0): 5.61 mₑ along c, 26.9 along a and 110 along b, with a harmonic mean of 13.3. Their density-of-states mass, with all bands and valleys, is 18.0 mₑ. Two bands meet at the edge."], "on_the_method": {"known_error": "We have no test on bands as narrow as its electrons' and holes', whose masses depend strongly on the functional, and whose real carriers often hop as small polarons."}}, "run_times": {"this_property": ["r²SCAN single point with band energies, 2 runs (14 atoms, 48 k-points): 7 s (bands at 1 k-point) and 16 s (bands at 60 k-points) on 4 vCPUs (AMD EPYC).", "r²SCAN single point with band energies, 4 runs (14 atoms, 48 k-points): from 5 s (bands at 87 k-points) to 16 s (bands at 320 k-points) on 16 vCPUs (AMD EPYC), summing to 42 s.", "BoltzTraP2, band interpolation and Boltzmann transport (14 atoms, 6 bands, 295 irreducible k-points): 5 s on 4 vCPUs (Intel Xeon).", "Together these used 13 vCPU-minutes."]}}